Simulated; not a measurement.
{"formula": "SrAu2F12", "space_group": "P-4m2", "property": "Seebeck coefficient against doping and temperature", "of": {"carriers": "holes"}, "method": {"name": "Boltzmann equation at a constant relaxation time, on HSE06's bands with spin–orbit coupling, as our own script fitted them to its levels and r²SCAN's", "program": "The DFT code and BoltzTraP2 26.3.1", "known_error": "In our only tests with gaps over 1 eV in r²SCAN, on three oxides and TiCoSb, whose gaps reach 2.2 eV, it fell short of all 14 measured coefficients, typically by a third."}, "notes": ["BoltzTraP2 interpolated the bands from 58 k-points that symmetry leaves distinct, and misses further points near the edges by about 1 meV.", "Each mass is that of one parabolic band with as many holes and the same conductivity or Seebeck coefficient.", "The values without an axis are for grains of all orientations side by side.", "While one sign of carrier conducts, the coefficient depends on how the relaxation time changes with energy, and not on its length. The second set of values has scattering in proportion to the density of states, which in doped crystals missed measurements by more, nearly always falling short, and sometimes had the wrong sign.", "Doping only moves the Fermi level in the static crystal's bands, which is crude at 10²¹ per cm³. Phonon drag and polarons are left out, and whether the crystal can be so doped or so heated isn't calculated.", "The remaining notes are on the crystal's structure and ground state.", "In our tests on compounds of Rh, Ir, Pd, Pt or Au with oxygen or a halogen, the gap in r²SCAN+rVV10 was typically 30 to 50% narrower than HSE06's, which may itself be too wide.", "With spin–orbit coupling a gap in r²SCAN+rVV10 is usually too narrow, so it needn't be nearer the real one than the gap without."], "caution": "Some of these results are doubtful; see the notes after them.", "values": {"net_doping_per_cm3": [1e+18, 1e+19, 1e+20, 1e+21], "seebeck_coefficient_microvolt_per_K": {"300 K": [694, 497, 303, 138], "600 K": [784, 585, 388, 195], "900 K": [814, 616, 417, 219]}, "seebeck_coefficient_with_scattering_by_density_of_states_microvolt_per_K": {"300 K": [615, 417, 224, 67], "600 K": [722, 524, 327, 146], "900 K": [777, 578, 381, 190]}, "seebeck_coefficient_by_axis_microvolt_per_K": {"a": {"300 K": [695, 497, 304, 143], "600 K": [791, 592, 395, 203], "900 K": [822, 624, 425, 227]}, "c": {"300 K": [693, 495, 301, 130], "600 K": [768, 570, 372, 176], "900 K": [795, 596, 398, 198]}}, "conductivity_over_relaxation_time_1e18_per_ohm_m_s": {"300 K": [0.0056, 0.056, 0.55, 4.8], "600 K": [0.0042, 0.042, 0.41, 3.8], "900 K": [0.0032, 0.032, 0.32, 3.0]}, "conductivity_over_relaxation_time_by_axis_1e18_per_ohm_m_s": {"a": {"300 K": [0.0055, 0.055, 0.54, 4.8], "600 K": [0.0042, 0.042, 0.42, 3.9], "900 K": [0.0034, 0.034, 0.34, 3.2]}, "c": {"300 K": [0.0058, 0.058, 0.57, 5.0], "600 K": [0.004, 0.04, 0.4, 3.5], "900 K": [0.0029, 0.029, 0.28, 2.6]}}, "fermi_level_below_the_valence_band_top_eV": {"300 K": [-0.14, -0.08, -0.02, 0.06], "600 K": [-0.35, -0.23, -0.11, 0.02], "900 K": [-0.58, -0.4, -0.23, -0.04]}, "conductivity_mass_in_electron_masses": {"300 K": [5.0, 5.0, 5.1, 5.8], "600 K": [6.8, 6.8, 6.8, 7.4], "900 K": [8.7, 8.7, 8.8, 9.4]}, "seebeck_mass_in_electron_masses": {"300 K": [4.7, 4.8, 4.8, 5.5], "600 K": [4.7, 4.7, 4.7, 4.6], "900 K": [4.0, 4.0, 4.0, 3.8]}, "highest_power_factor_over_relaxation_time_1e10_W_per_m_K2_s": {"300 K": 9.3, "600 K": 14, "900 K": 14}, "doping_at_that_power_factor_per_cm3": {"300 K": 1e+21, "600 K": 1e+21, "900 K": 1e+21}, "seebeck_coefficient_at_that_power_factor_microvolt_per_K": {"300 K": 138, "600 K": 195, "900 K": 219}, "gap_of_these_bands_eV": 3.8}, "structure": {"cell": {"a": 6.08, "c": 6.505}, "sites": [["Sr", "1a", 0, 0, 0], ["Au", "2g", 0, 0.5, 0.2587], ["F", "2g", 0, 0.5, 0.549], ["F", "2g", 0, 0.5, 0.9637], ["F", "8l", 0.2087, 0.2647, 0.2491]], "relaxed_in": "r²SCAN+rVV10", "starting_structure": "a guess, made by putting other elements into another crystal's structure, and relaxing or resizing it with learned potentials"}, "ground_state": {"method": "r²SCAN+rVV10", "program": "dft", "energy_above_hull_meV_per_atom": 0, "magnetic_order": "none"}, "notes_on_the_results": {"notes": ["The holes are so heavy that they may hop rather than move in bands, which the calculation assumes.", "The bands are r²SCAN's, corrected by a fit to HSE06's own levels at 36 k-points. Near the edges the fit misses a point that is left out of it by about 2 meV, on average.", "The bands have a gap of 3.80 eV, against a gap of 2.19 eV in r²SCAN with spin–orbit coupling.", "Within 0.3 eV of their top, the valence bands have maxima at Γ (one valley) and at M (one valley, 0.12 eV lower). Valleys with a barrier of under 15 meV between them count as one.", "The highest power factor is sought among the dopings of 10¹⁷ to 10²¹ per cm³ that give the coefficient the carriers' own sign, and leave the Fermi level within 0.5 eV of the gap. At 300, 600 and 900 K it is still rising at one of those limits."]}, "run_times": {"this_property": ["r²SCAN single point, 2 runs (15 atoms): 10 s (36 k-points) and 21 s (150 k-points) on 4 vCPUs (AMD EPYC).", "r²SCAN single point with band energies, 2 runs (15 atoms, 36 k-points): 19 s (bands at 22 k-points) and 23 s (bands at 46 k-points) on 4 vCPUs (AMD EPYC).", "r²SCAN+SOC single point with band energies, 4 runs (15 atoms, 36 k-points): from 11 s (bands at 6 k-points) to 34 s (bands at 64 k-points) on 16 vCPUs (AMD EPYC), summing to 76 s.", "Gaussian-process model of a hybrid's correction to the bands, 3 runs: 1 to 2 s each on 4 vCPUs (AMD EPYC), summing to 5 s.", "HSE06+SOC single point with band energies, 3 runs (15 atoms, 3×3×3 k-mesh, light settings): from 2.0 min (bands at 9 k-points) to 3.1 min (bands at 12 k-points) on 16 vCPUs (AMD EPYC), summing to 7.8 min.", "BoltzTraP2, band interpolation and Boltzmann transport (15 atoms, 20 bands, 58 irreducible k-points): 5 s on 4 vCPUs (AMD EPYC).", "BoltzTraP2, band interpolation and search for valleys (15 atoms, 20 bands, 58 irreducible k-points): 2 s on 4 vCPUs (AMD EPYC).", "Together these used 2.5 vCPU-hours."]}}